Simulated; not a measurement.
{"property": "binding energies and charge levels of a defect pair", "host": "crystalline InGaZnO₄, with Ga and Zn ordered in rows", "formula": "InGaZnO4", "space_group": "P2/m", "defect": "Mg on a site of Zn next to an interstitial H", "symbol": "Mg_Zn–H_i", "method": "The defects' values and the gaps are calculated by DFT, and not measured. The main ones are the hybrid HSE06's, with PBE0's and r²SCAN's beside them where those were obtained. The program is the DFT code, a plane-wave PAW code, at 420 eV, with one mean-value k-point in each supercell. In every functional the cell is held at r²SCAN's lattice, and the host's sites and the distances between them are r²SCAN's. At each charge r²SCAN relaxed many starts in the small cell (sites, bonds made or broken, spins and random moves), and the best of those in the main cell. HSE06 then relaxed the best few at the charges that might be stable, with further starts where a carrier might settle on one atom. PBE0, whose gap is wider, relaxed HSE06's lowest states again. Charged cells have Kumagai and Oba's correction (Phys. Rev. B 89, 195205), by our own code, with the static permittivity. Band edges are the perfect crystal's in the same functional, a hybrid's from a coarse mesh plus r²SCAN's change to a fine one, and they aren't shifted to the measured gap. As a check of the size, r²SCAN's lowest structures were relaxed again in the large cell. There is no spin–orbit coupling, dispersion term or vibrational energy. Each run's spin is collinear and fixed. Open shells with no net spin were tried only on dangling bonds in a covalent crystal, or where some moments had turned over by themselves. Holes on separate anions were mostly tried only with parallel spins, so their net spin is undecided.", "known_error": "Against 60 measured levels of pairs, most of them in Si and none a deep one in an oxide, this method's HSE06 missed by 0.09 eV on average and by at most 0.42, so close levels or spins may be in the wrong order, and 14 of the 60 came out metastable or at or beyond a band's edge. Against 18 measured binding energies HSE06 missed by 0.21 eV on average and by at most 0.74, nearly always binding too strongly. Other functionals' values weren't checked against measurements. Levels in wide-gap oxides and nitrides are probably less sure, since they move with the share of exact exchange. The large cell moved about 95% of r²SCAN's levels and bindings by 0.09 eV or less, though it tends to move a layered host's further. Searching 61 defects again, with three times the random moves, found a lower state in HSE06 for 5 of them, by 0.2 to 0.5 eV, and at 7 of 183 stable charges.", "definitions": "The two parts are nearest neighbours of their kinds of site, and an interstitial lies beside its partner or on an atom beside it. A binding energy is the separate parts' energy less the pair's, so it's positive where they attract. At a fixed charge the parts share it in the cheapest way that their counted states allow, which may leave a hole (h⁺) or an electron (e⁻) to the crystal. At a given Fermi level each has its own stable charge, and electrons come and go at that level. A neutral defect is the lowest of its neutral state and its charged ones with their carriers given to the crystal, at the band's edge or self-trapped. Each charge has the lowest sites, shape and spin that were found for it, so a level may join states on unlike sites. Levels are thermodynamic. Stable charges, structures and unlabelled values are HSE06's. A level at or just beyond an edge is of a localised state, and may lie inside the real gap, above all where HSE06's is too narrow. Another functional's values are for the same charges, from its own valence band, and may lie outside its own gap. They're left out where no such state was obtained in it, or its lowest isn't counted. A state isn't counted if a carrier has over 30% of its weight spread on the far half of the atoms, so shallow, hydrogen-like levels are missing, and such a donor or acceptor shows as charged across the gap. Nor is one in which the host breaks down at an extreme charge, by joining its anions with more holes than the parts bring or by further atoms leaving their sites, though most that have a milder charge's shape do count, as do most pairs with v_O at +2. Such states weren't searched in full. A state's energy is its cell's less the perfect cell's, with its electrons exchanged at the valence band's top and no reservoir for its atoms. Its nearest atoms are in Å from its middle. An atom's moment is the spin in its share of the cell, which can be a neighbour's dangling bond's. A small v is a vacancy.", "notes_with_values_in_HSE06_unless_they_name_another_method": [], "band_gap_eV": {"HSE06": 2.98, "PBE0": 3.68, "r2SCAN": 1.78}, "binding_energies": {"at_fixed_charge": [{"reaction": "Mg_Zn(0) + H_i(+1) → Mg_Zn–H_i(+1)", "binding_eV": {"HSE06": 0.01, "PBE0": 0.01, "r2SCAN": 0.0, "r2SCAN_in_the_large_cell": 0.0}}], "by_fermi_level_in_HSE06": [{"fermi_level": "the valence band's top", "reaction": "Mg_Zn(0) + H_i(+1) → Mg_Zn–H_i(+1)", "binding_eV": {"HSE06": 0.01}}, {"fermi_level": "mid-gap", "reaction": "Mg_Zn(0) + H_i(+1) → Mg_Zn–H_i(+1)", "binding_eV": {"HSE06": 0.01}}, {"fermi_level": "the conduction band's bottom", "reaction": "Mg_Zn(0) + H_i(+1) → Mg_Zn–H_i(+1)", "binding_eV": {"HSE06": 0.01}}], "between_neutral_defects_in_HSE06": {"binding_eV": {"HSE06": 0.01}, "with_their_carriers_in_the_crystal": ["Mg_Zn–H_i(+1)", "H_i(+1)"]}}, "stable_charges_in_HSE06": [1], "charge_transition_levels": [], "parts_alone": {"Mg_Zn": {"stable_charges_in_HSE06": [0], "charge_transition_levels": []}, "H_i": {"stable_charges_in_HSE06": [1], "charge_transition_levels": []}}, "states": [{"method": "HSE06", "charge": 1, "stable_for_fermi_levels_eV": [0.0, 2.98], "net_spin_μB": 0, "structure": "One Mg lies on a 5-fold site of Zn, with 5 O at 1.94 to 2.17 Å and 1 H at 2.21 Å. One H lies between the sites, with 1 O at 0.97 Å. Those two atoms are 2.21 Å apart.", "energy_eV": {"HSE06": 1374.124}, "of_which_Kumagai_Oba_correction_eV": 0.132, "nearest_atoms": ["Mg 0.03 -0.99 0.48", "H -0.03 0.99 -0.48", "O 0.09 1.04 0.47", "O 1.75 -1.83 0.80", "O -1.69 -1.91 0.67", "O 0.00 -0.86 -1.54", "O -1.60 1.91 -1.57", "O 0.10 -0.79 2.64", "O 1.70 1.97 -1.46", "Zn -1.76 2.04 0.43", "Ga 1.77 2.02 0.48", "In 0.02 0.99 -2.78"], "next_state_found": {"method": "HSE06", "higher_by_eV": {"HSE06": 0.15}, "net_spin_μB": 0, "structure": "One Mg lies on a 5-fold site of Zn, with 5 O at 1.93 to 2.13 Å and 1 H at 2.12 Å. One H lies between the sites, with 1 O at 0.97 Å. Those two atoms are 2.12 Å apart."}}], "search": {"charges_tried": [-1, 0, 1], "r2SCAN_relaxations_in_the_small_cell": 195, "r2SCAN_relaxations_in_the_main_cell": 17, "HSE06_relaxations": 4}, "host_crystal": {"lattice": "relaxed in r²SCAN", "primitive_cell_Å": ["6.6339 0.0247 0.0277", "-1.6478 2.8541 0.0000", "1.6985 0.9806 8.6079"], "atoms_Å": ["Ga 1.6543 2.8578 0.0470", "In 1.6927 2.8800 5.5759", "Ga 0.0327 1.9216 2.4968", "O 1.6350 2.8467 2.2002", "O 0.0520 1.9327 0.3436", "O 6.6606 1.9428 4.4664", "O 5.0066 0.9878 6.7130", "Zn 1.6929 0.9774 8.5639", "In 5.0097 2.8923 5.5897", "Zn 3.3403 1.9285 2.5878", "O 5.0529 2.9173 2.3209", "O 3.2680 1.8868 0.2505", "O 3.3670 1.9440 4.5695", "O 1.6662 0.9620 6.5822"], "static_permittivity_in_r2SCAN_xx_yy_zz": [9.2, 9.1, 17.2], "supercells": {"small": {"atoms": 84, "nearest_image_Å": 9.9}, "main": {"atoms": 168, "nearest_image_Å": 13.2, "matrix": [[-2, -3, 1], [0, 3, -1], [-1, -3, -1]], "k_point": [0.147, 0.187, -0.292]}, "large": {"atoms": 336, "nearest_image_Å": 17.3}}}, "run_times": ["search of many r²SCAN relaxations, four at a time, in the small cell, 6 runs (84 to 85 atoms): 1,029 to 1,902 s each on 16 vCPUs (AMD EPYC).", "r²SCAN relaxation, in the main cell, 18 runs: 81 to 218 s each on 8 vCPUs (AMD EPYC, Intel Xeon).", "HSE06 band edges, in the primitive cell (14 atoms): 20 s on 32 vCPUs (AMD EPYC).", "r²SCAN band edges, in the primitive cell, 2 runs (14 atoms): 8 to 75 s each on 32 vCPUs (AMD EPYC).", "HSE06 relaxation, in the main cell, 5 runs: 7 to 8 s each on one H100.", "r²SCAN relaxation, in the large cell: 64 s on 32 vCPUs (AMD EPYC).", "r²SCAN relaxation, in the large cell: 8 s on one H100.", "PBE0 relaxation, in the main cell, 2 runs: 7 s each on one H100.", "PBE0 band edges, in the primitive cell (14 atoms): 19 s on 32 vCPUs (AMD EPYC)."]}